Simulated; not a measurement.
{"formula": "Rb2YPuS4", "space_group": "P2/m", "property": "refractive index and optical absorption", "method": {"name": "r²SCAN+rVV10 by independent particles, moved to HSE06's gap, without excitons, local fields, phonons or spin–orbit coupling", "program": "dft", "known_error": "We have no test on magnets, and in our tests on 54 other crystals with direct gaps over 1.2 eV, it missed the refractive index measured below the gap by 3% on average."}, "notes": ["Spin–orbit coupling, which is left out, splits a partly filled f shell, and may change the gap and this spectrum markedly.", "The onsets share the error of HSE06's gap. We have no test on such magnets, and in our tests on four magnetic dioxides of actinides HSE06 missed the measured gap by 0.3 eV on average.", "Coordinates of k are in the reciprocal axes of the conventional cell.", "The remaining notes are on the crystal's structure and ground state.", "A partly filled 5f shell has several states in r²SCAN, and a calculation can end in one that is up to 0.1 eV per atom above the lowest, with another gap and another ranking of the magnetic orders.", "r²SCAN puts the filled 5f levels of plutonium too high and the empty ones too low, so the real gap may be much wider than r²SCAN's.", "r²SCAN+rVV10 can choose the wrong magnetic order, or give one to a crystal that really has none."], "caution": "Some of these results are doubtful; see the notes after them.", "values": {"refractive_index_at_long_wavelengths": 2.16, "electronic_permittivity": 4.66, "refractive_index_at_589_nm": 2.31, "refractive_index_at_589_nm_by_polarisation": {"nearly perpendicular to the ab plane": 2.13, "at 4° from a": 2.36, "along b": 2.41}, "birefringence_at_long_wavelengths": 0.167, "birefringence_at_589_nm": 0.276, "abbe_number": null, "onset_of_direct_absorption_at_1_per_μm_eV": 2.32, "onset_above_band_gap_eV": 0.26, "onset_of_direct_absorption_at_10_per_μm_eV": 3.62, "direct_absorption_at_589_nm_per_μm": 0.13, "efficiency_of_an_ideal_solar_cell_0.5_μm_thick_by_direct_absorption_percent": 14.4}, "structure": {"cell": {"a": 7.09, "b": 4.117, "c": 7.95, "beta": 107.33}, "sites": [["Rb", "1a", 0, 0, 0], ["Rb", "1e", 0.5, 0.5, 0], ["Y", "1f", 0, 0.5, 0.5], ["Pu", "1g", 0.5, 0, 0.5], ["S", "2m", 0.227, 0, 0.6943], ["S", "2n", 0.2638, 0.5, 0.3049]], "relaxed_in": "r²SCAN+rVV10", "starting_structure": "a calculated one from the Alexandria database"}, "ground_state": {"method": "r²SCAN+rVV10", "program": "dft", "energy_above_hull_meV_per_atom": 2, "magnetic_order": "ferromagnetic", "kind_of_order_is_decided_in_this_method": false}, "notes_on_the_results": {"notes": ["Every transition is moved up by 1.25 eV, which makes the least direct gap 2.07 eV, as in HSE06. That is also its band gap, to within 0.02 eV.", "The transition across r²SCAN+rVV10's least direct gap, at the zone-boundary point k = (0, 0.5, 0.5), is forbidden or nearly so: its Kane energy 2|p|²/m is under 0.01 eV. No transition at that point up to 3.0 eV higher has a mean Kane energy of 1 eV.", "Some polarisation reaches 1 per μm at 2.29 eV, and at 2.57 eV all of them do, a spread of 0.28 eV. The first polarisation lies along b and the last nearly perpendicular to the ab plane, 90° apart.", "Up to 9 eV, the mean ε₂, smoothed by 0.1 eV, has a peak of 4.7 at 5.8 eV.", "Light of 589 nm lies above the direct gap, so the index there is the real part of a complex one, which we haven't tested and which can change fast with the wavelength. The mean index rises by 0.1482 from 656 to 486 nm, for an Abbe number of 8.8, which doesn't count, since the crystal absorbs at or near those wavelengths.", "Sunlight (AM1.5G) offers 13.3 mA/cm² above the band gap of 2.06 eV, of which a film 500 nm thick on a mirror, with no reflection at its front, absorbs 8.9. With only the radiative loss of a perfect absorber with that gap, a film's efficiency would be 14.4%. That is as uncertain as the absorption near the edge.", "The shift exceeds the gap that it corrects, so the strength of the absorption near the edge is uncertain. Where that absorption is strong, the index is uncertain too, even at long wavelengths. In a magnet one shift for all transitions is crude, and those within an ion's own shell, which colour many such crystals, are missing. With Pu, spin–orbit coupling could lower the edge by anything from almost nothing to about 1.2 eV, and no value from this spectrum is corrected for that. If p, d or f levels of Pu form a band edge, spin–orbit coupling mixes them, which can brighten a weak or forbidden transition, though not one that parity forbids, and can shrink the spread between polarisations. r²SCAN+rVV10 misplaces the f levels of Pu, so the transitions from or to them are unreliable.", "The remaining notes are on the crystal's structure and ground state.", "The ground state's moments on plutonium are the spins alone, without the orbital moments that spin–orbit coupling brings. The real moments on plutonium, and their order, may be quite different, or they may vanish.", "The magnetic order is undecided, since the lowest states are too close to rank with confidence.", "The gap depends on the order: in r²SCAN+rVV10 and on the same k-points, another state, with opposed spins and no net moment, has a gap that is 0.30 eV wider."]}, "run_times": {"this_property": ["HSE06 single point with band energies, 2 runs (8 atoms, 45 k-points, bands at 10 k-points, spin-polarised): 4.9 to 5.5 min each on 16 vCPUs (Intel Xeon).", "PBEsol+U single point, 2 runs (8 atoms, 12 k-points, spin-polarised): 7 to 13 s each on 4 vCPUs (Intel Xeon).", "PBEsol+U search for the lowest filling of the orbitals (8 atoms, 12 k-points, spin-polarised, light settings): 29 s on 4 vCPUs (Intel Xeon).", "r²SCAN+rVV10 single point with independent-particle optics, 2 runs (8 atoms, 192 k-points, spin-polarised): 46 s (1 k-point for the optics, 30 empty bands) and 3.3 min (57 empty bands, k·p interpolation between the k-points) on 16 vCPUs (Intel Xeon).", "Together these used 3.9 vCPU-hours."]}}